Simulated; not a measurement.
{"formula": "BiSc6S3", "space_group": "P2_1/m", "property": "electric field gradients and quadrupole couplings", "method": {"name": "r²SCAN", "program": "dft", "known_error": "In our tests on 74 crystals, none a known magnet or with a U, 83 quadrupole couplings lay typically 10% from the measured ones, but small ones can be far off, and in four salts with nearly degenerate d orbitals Fe's Mössbauer splittings were mostly 1.6 to 3 times too large."}, "notes": ["The gradients are for atoms at rest. Vzz is the tensor's principal value of largest size. A coupling is the size of eQVzz/h, for the isotope's tabulated quadrupole moment Q (Stone, IAEA, INDC(NDS)-0833, 2021, and for Bi arXiv:2503.19488). A site's number counts its element's sites in the structure's order. The gradients are calculated with harder PAW data than usual, which can change the gradients at elements other than Bi by about a tenth.", "Spin–orbit coupling is left out, which can move the gradients at and beside Bi. In our tests it moved some heavy elements' by next to nothing, and Bi's in Bi₂Se₃ by over half.", "The gradients are those of the magnetic state, whose order, uneven filling of the orbitals or slight distortion can give a site a gradient or an asymmetry that the structure's symmetry forbids. Where it makes a site's atoms differ, the largest is given. An NQR line leaves out the hyperfine field of that order, which would split it."], "caution": "Some of these results are doubtful; see the notes after them.", "structure": {"cell": {"a": 9.925, "b": 3.634, "c": 11.786, "beta": 101.63}, "sites": [["Bi", "2e", 0.0562, 0.25, 0.185], ["Sc", "2e", 0.1919, 0.25, 0.9556], ["Sc", "2e", 0.3792, 0.25, 0.5093], ["Sc", "2e", 0.534, 0.25, 0.1179], ["Sc", "2e", 0.6727, 0.25, 0.7357], ["Sc", "2e", 0.7932, 0.25, 0.2938], ["Sc", "2e", 0.9123, 0.25, 0.5976], ["S", "2e", 0.15, 0.25, 0.5576], ["S", "2e", 0.5184, 0.25, 0.3357], ["S", "2e", 0.6439, 0.25, 0.9428]], "relaxed_in": "r²SCAN", "starting_structure": "a calculated one from the Alexandria database"}, "values": {"sites": {"Bi": {"Vzz_1e21_V_per_m2": 32.8, "asymmetry": 0.66, "Vzz_axis": "along b", "isotope": "209Bi", "quadrupole_coupling_size_MHz": 334, "highest_NQR_line_MHz": 53.7}, "Sc1": {"Vzz_1e21_V_per_m2": 0.93, "asymmetry": 0.02, "isotope": "45Sc", "quadrupole_coupling_size_MHz": 4.92, "highest_NQR_line_MHz": 1.05}, "Sc2": {"Vzz_1e21_V_per_m2": 0.96, "asymmetry": 0.11, "isotope": "45Sc", "quadrupole_coupling_size_MHz": 5.09, "highest_NQR_line_MHz": 1.09}, "Sc3": {"Vzz_1e21_V_per_m2": 1.35, "asymmetry": 0.12, "isotope": "45Sc", "quadrupole_coupling_size_MHz": 7.16, "highest_NQR_line_MHz": 1.53}, "Sc4": {"Vzz_1e21_V_per_m2": -4.07, "asymmetry": 0.25, "isotope": "45Sc", "quadrupole_coupling_size_MHz": 21.6, "highest_NQR_line_MHz": 4.6}, "Sc5": {"Vzz_1e21_V_per_m2": 3.43, "asymmetry": 0.71, "isotope": "45Sc", "quadrupole_coupling_size_MHz": 18.3, "highest_NQR_line_MHz": 3.7}, "Sc6": {"Vzz_1e21_V_per_m2": -2.26, "asymmetry": 0.22, "isotope": "45Sc", "quadrupole_coupling_size_MHz": 12.0, "highest_NQR_line_MHz": 2.56}, "S1": {"Vzz_1e21_V_per_m2": -1.06, "asymmetry": 0.14, "isotope": "33S", "quadrupole_coupling_size_MHz": 1.77, "highest_NQR_line_MHz": 0.89}, "S2": {"Vzz_1e21_V_per_m2": -1.78, "asymmetry": 0.93, "isotope": "33S", "quadrupole_coupling_size_MHz": 2.99, "highest_NQR_line_MHz": 1.7}, "S3": {"Vzz_1e21_V_per_m2": -0.66, "asymmetry": 0.84, "isotope": "33S", "quadrupole_coupling_size_MHz": 1.11, "highest_NQR_line_MHz": 0.618}}}, "ground_state": {"method": "r²SCAN", "program": "dft", "energy_above_hull_meV_per_atom": 91, "magnetic_order": "antiferromagnetic", "kind_of_order_is_decided_in_this_method": false}, "notes_on_the_results": {"notes": ["By Löwdin's projections, Bi's p orbital along the axis of Vzz holds 1.18 electrons, and the two across it 1.38 each on average. These counts move charge from anions to cations, so they compare only between sites with like neighbours, and to about 0.03 electron. In our tests an imbalance of under 0.2 electron followed the gradient poorly.", "At Sc1, Sc2, Sc3, Sc4, Sc5, Sc6, S1, S2 and S3, a coarser mesh of k-points may change the gradient by up to a quarter, or by 0.04 × 10²¹ V/m² where it is small.", "Where the asymmetry is near 1, Vzz's sign and axis say little.", "The remaining notes are on the crystal's structure and ground state.", "The crystal's relaxation moved far from the starting structure.", "The magnetic order is undecided, since the lowest states are too close to rank with confidence. Only some starts reach its moments, and DFT often gives such a metal moments that the real one lacks, so this one's may not be real."]}, "run_times": {"this_property": ["r²SCAN single point with electric field gradients, 2 runs (20 atoms, spin-polarised, 800 eV cutoff): 7.9 min (210 k-points) and 45 min (462 k-points) on 16 vCPUs (AMD EPYC).", "r²SCAN single point (20 atoms, 210 k-points, spin-polarised): 4.2 min on 16 vCPUs (AMD EPYC).", "Together these used 15 vCPU-hours."]}}